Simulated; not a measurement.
{"formula": "Ca2MnFeO5", "space_group": "Pnma", "property": "refractive index and optical absorption", "method": {"name": "r²SCAN+U by independent particles, moved to HSE06's gap, without excitons, local fields, phonons or spin–orbit coupling", "program": "dft", "known_error": "We have no test on magnets, and in our tests on 54 other crystals with direct gaps over 1.2 eV, it missed the refractive index measured below the gap by 3% on average."}, "notes": ["In a magnet one shift for all transitions is crude, and those within an ion's own shell, which colour many such crystals, are missing.", "The onsets share the error of HSE06's gap. In our tests on 44 magnetic insulators of 3d metals, HSE06 missed the measured gap, mostly an edge of absorption, by 0.7 eV on average, and was usually too wide.", "The remaining notes are on the crystal's structure and ground state.", "In our tests on oxides, the gap in r²SCAN with a U missed measured ones by 0.5 eV on average, and was about as often too wide as too narrow.", "r²SCAN+U can choose the wrong magnetic order, or give one to a crystal that really has none."], "structure": {"cell": {"a": 5.283, "b": 15.433, "c": 5.426}, "sites": [["Ca", "8d", 0.0228, 0.1109, 0.4804], ["Mn", "4a", 0, 0, 0], ["Fe", "4c", 0.0534, 0.25, 0.9404], ["O", "4c", 0.4121, 0.25, 0.8854], ["O", "8d", 0.0288, 0.6425, 0.9319], ["O", "8d", 0.226, 0.5142, 0.2749]], "relaxed_in": "r²SCAN+U (U = 1.7 eV on Mn and 2.5 eV on Fe)", "starting_structure": "a calculated one from the Materials Project"}, "values": {"refractive_index_at_long_wavelengths": 2.03, "electronic_permittivity": 4.11, "refractive_index_at_589_nm": 2.1, "refractive_index_at_589_nm_by_polarisation": {"along a": 2.09, "along b": 2.11, "along c": 2.1}, "birefringence_at_long_wavelengths": 0.012, "birefringence_at_589_nm": 0.016, "abbe_number": 18, "onset_of_direct_absorption_at_1_per_μm_eV": 3.12, "onset_above_band_gap_eV": 0.33, "onset_of_direct_absorption_at_10_per_μm_eV": 4.25, "direct_absorption_at_589_nm_per_μm": 0, "efficiency_of_an_ideal_solar_cell_0.5_μm_thick_by_direct_absorption_percent": 3.2}, "ground_state": {"method": "r²SCAN+U", "program": "dft", "energy_above_hull_meV_per_atom": 6, "magnetic_order": "antiferromagnetic"}, "notes_on_the_results": {"notes": ["Every transition is moved up by 1.43 eV, which makes the least direct gap 2.94 eV, as in HSE06. The band gap in HSE06 is 2.79 eV, and without phonons nothing is absorbed between the two.", "The transition across r²SCAN+U's least direct gap, at Γ, is forbidden or nearly so: its Kane energy 2|p|²/m is under 0.01 eV. The first transition at that point whose mean Kane energy is 1 eV or more lies 1.18 eV higher.", "Some polarisation reaches 1 per μm at 3.02 eV, and at 4.19 eV all of them do, a spread of 1.16 eV. By axis, it is first reached at 3.08 eV along a, 4.19 eV along b and 3.02 eV along c.", "Up to 10 eV, the mean ε₂, smoothed, has peaks of 4.7 at 4.6 eV and 5.9 at 6.6 eV.", "Sunlight (AM1.5G) offers 3.2 mA/cm² above the band gap of 2.79 eV, of which a film 500 nm thick on a mirror, with no reflection at its front, absorbs 1.4 by direct transitions. With only the radiative loss of a perfect absorber with that gap, a film's efficiency would be 3.2%."]}, "run_times": {"this_property": ["HSE06 single point with band energies (36 atoms, 18 k-points, bands at 7 k-points, spin-polarised): 2.1 min on 16 vCPUs (AMD EPYC).", "r²SCAN+U single point with independent-particle optics, 2 runs (36 atoms, 100 k-points, spin-polarised): 2.0 min (1 k-point for the optics, 130 empty bands) and 58 min (179 empty bands) on 16 vCPUs (AMD EPYC).", "Together these used 16 vCPU-hours."]}}